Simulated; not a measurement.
{"formula": "SrMgGe", "space_group": "Pnma", "property": "point defect", "of": {"defect": "interstitial Mg"}, "method": {"name": "HSE06 supercell at one k-point, with the atoms held where r²SCAN left them after a search in PBEsol, and corrected for its size", "program": "VASP 6.6.1, with our DFT code for the band gap and the permittivities, and pydefect 0.10.1 for the correction", "known_error": "This sort of defect wasn't checked systematically, but donors' levels deeper than 0.1 eV were 0.3 eV from measured ones on average, and anion vacancies' 0.5 eV."}, "notes": ["Only its likeliest places were calculated, so a lower one may have been missed. Only the nearest neighbours are listed, so longer bonds may be left out.", "A shallow level's depth isn't the hybrid's own, since the model takes its mass and permittivity from the study in r²SCAN.", "The remaining notes are on the crystal's structure and ground state.", "A real form can lie above another if it is made at high pressure or temperature. DFT can also misrank two forms, as r²SCAN puts rutile above anatase, and hcp Co above bcc."], "caution": "Some of these results are doubtful; see the notes after them.", "structure": {"cell": {"a": 7.842, "b": 4.605, "c": 8.567}, "sites": [["Sr", "4c", 0.0151, 0.25, 0.1834], ["Mg", "4c", 0.1413, 0.25, 0.5629], ["Ge", "4c", 0.2803, 0.25, 0.8914]], "relaxed_in": "r²SCAN", "starting_structure": "a calculated one from the Materials Project"}, "values": {"host_band_gap_eV": 0.39, "stable_charges": [2, 1, 0], "further_charges_may_be_stable": true, "transition_levels": [{"charges": "+2/+1", "above_valence_band_eV": 0.37, "below_conduction_band_eV": 0.02, "kind": "shallow donor"}, {"charges": "+1/0", "above_valence_band_eV": 0.39, "below_conduction_band_eV": 0.0, "kind": "shallow donor"}]}, "ground_state": {"method": "r²SCAN", "program": "our DFT code", "energy_above_hull_meV_per_atom": 11, "magnetic_order": "none"}, "notes_on_the_results": {"notes": ["Charges from +2 to 0 were calculated, in a supercell of 48 atoms whose images lie 11.6 Å apart. There, at one mean-value k-point, away from Γ, VASP relaxed six defect structures with PBEsol, and then, with r²SCAN, the best at each charge that the defect held. A relaxation stops, often at its first step in the second functional, once it is predicted to gain under 4 meV more in the first or 8 meV in the second, and that gain is counted. One that runs out of steps may have up to 50 meV left. The size correction (after Kumagai and Oba) uses a static permittivity of 23 to 31 by axis, from our DFT code's perturbation theory with r²SCAN. That functional gives this crystal a direct gap of only 0.32 eV, so the permittivity is a rough one, from a coarse k-mesh that avoids the points of high symmetry.", "VASP then ran HSE06 on two of the defect's structures and on the perfect cell, with the atoms held. Those are the states that were stable in r²SCAN or might become so, and the hybrid hasn't tested any other charge. The valence-band top is the perfect cell's highest level, moved by r²SCAN's step from its k-point to the true top, and the gap of 0.4 eV is HSE06's by our DFT code.", "As the Fermi level rises through the gap, the defect's charge goes from +2 to +1, then 0. (+2/+1) is shallow: no deeper state of its electron was found, and a hydrogen-like model with a calculated band mass of 0.3 free-electron masses binds it by roughly 0.023 eV. (+1/0) is shallow: no deeper state of its electron was found, and a hydrogen-like model with a calculated band mass of 0.3 free-electron masses binds it by under 0.01 eV. No negative state was found to be stable in the gap.", "Counting from the valence-band top, the study from r²SCAN's energies, in the same gap, has (+2/+1) shallow, about 0.023 eV from the conduction-band bottom by a hydrogen-like model; (+1/0) shallow, under 0.01 eV from the conduction-band bottom by a hydrogen-like model.", "At a charge of +2, it has 1 Mg at 2.63 Å, 4 Ge at 2.65 to 3.09 Å and 3 Sr at 2.92 to 2.98 Å.", "In HSE06 some of the charge is in a band at a charge of +1, so that state is left out.", "No run was made at a negative charge, since the search stops where PBEsol shows no level of the defect's own for more electrons, so such a state isn't ruled out.", "These further numbers aren't settled. A state at a charge of +1 isn't counted, since some of the charge is in a band. If it is counted, then by HSE06's own states, at +2 and +1, (+2/+1) lies 0.01 eV below the conduction-band bottom. The energy of so spread an electron depends on the cell. At its one k-point, the perfect crystal's lowest empty level lies 0.36 eV above the conduction-band bottom, and the electron gains up to 0.11 eV by exchange with itself.", "The remaining notes are on the crystal's structure and ground state.", "The crystal lies 11 meV per atom above another structure of this formula, one built by analogy with a form of BaMgGe, in space group P4/nmm.", "In r²SCAN, a gap as narrow as this crystal's is often half the real one, or less."]}, "run_times": {"this_property": ["Our DFT code, r²SCAN single point (12 atoms, 45 k-points): 9 s on 4 vCPUs (AMD EPYC).", "Our DFT code, HSE06 single point with band energies (12 atoms, 54 k-points, bands at 4 k-points): 85 s on 16 vCPUs (AMD EPYC).", "Our DFT code, r²SCAN single point with band energies (12 atoms, 72 k-points, bands at 4 k-points): 10 s on 4 vCPUs (AMD EPYC).", "Our DFT code, r²SCAN DFPT permittivity and Born charges with their ground state (12 atoms, 45 k-points): 1.7 min on 16 vCPUs (AMD EPYC).", "Our DFT code, r²SCAN DFPT Γ-point phonons with their ground state (12 atoms, 45 k-points): 11 min on 16 vCPUs (AMD EPYC).", "pydefect, finite-size charge corrections, 7 runs: 2 to 4 s each on 4 vCPUs, summing to 19 s.", "Its runs, timed or not, include those on the perfect crystal, and the semilocal search for the defect's structures."]}}